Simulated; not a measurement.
{"formula": "YbPO4", "space_group": "I4_1/amd", "property": "the electronic and static permittivities, Born charges and optical vibrations at Γ", "method": {"name": "the dielectric response, starting from the crystal as relaxed in r²SCAN+D4", "program": "our DFT code", "run_in": "r²SCAN+D4, with HSE06's ε∞", "as_run": ["Our DFT code calculated the vibrations at Γ and the Born charges in r²SCAN+D4, from the forces and the Berry phases with atoms moved, for the relaxed crystal, in its magnetic order and averaged over that order's domains. Perturbation theory here doesn't take that functional with spin, so the electronic permittivity is HSE06's, on the same structure. In our tests HSE06's electronic permittivity was 5% below the measured one in MnO, and 7 to 25% below PBEsol+U's in four oxides."], "by_quantity": ["birefringence: HSE06, on the structure from r²SCAN+D4, of the electrons alone, at long wavelengths; in size", "electronic permittivity: HSE06, on the structure from r²SCAN+D4", "refractive index: HSE06, on the structure from r²SCAN+D4, of the electrons alone, at long wavelengths"], "in_general": "Perturbation theory gives the electronic permittivity and, except in most magnets, the Born charges. Where it can't take the ground state's functional, another stands in. Harmonic vibrations give the ions' part. Against measurements, r²SCAN's electronic permittivity was typically 5% off (HSE06's 2%), at worst 31% high or 66% low, and the top frequency 3%. Across 120 crystals, r²SCAN's static permittivity was typically 4% off below 20, and 21% above. Our DFT code gives the electrons' response and force constants. A repeat uses VASP. Our own scripts take slopes where runs give only forces or Berry phases, impose symmetry and sum rules, find the modes, and apply Gonze and Lee's formulas."}, "notes": ["Our DFT code calculated the vibrations at Γ and the Born charges in r²SCAN+D4, from the forces and the Berry phases with atoms moved, for the relaxed crystal, in its magnetic order and averaged over that order's domains. Perturbation theory here doesn't take that functional with spin, so the electronic permittivity is HSE06's, on the same structure. In our tests HSE06's electronic permittivity was 5% below the measured one in MnO, and 7 to 25% below PBEsol+U's in four oxides."], "structure": {"origin_choice": 2, "cell": {"a": 6.804, "c": 5.957}, "sites": [["Yb", "4a", 0, 0.75, 0.125], ["P", "4b", 0, 0.25, 0.375], ["O", "16h", 0, 0.0736, 0.2133]], "relaxed_in": "r²SCAN+D4", "starting_structure": "a measured one from the Crystallography Open Database"}, "values": {"electronic_permittivity": "3.08 (in HSE06, on the structure from r²SCAN+D4)", "static_permittivity": 9.8, "refractive_index": "1.756 (in HSE06, on the structure from r²SCAN+D4)", "birefringence": "0.098 (in HSE06, on the structure from r²SCAN+D4)", "lowest_optical_vibration_at_Γ_in_cm⁻¹": "108 (in r²SCAN+D4)", "highest_vibration_at_Γ_without_the_longitudinal_shift_in_cm⁻¹": "1069 (in r²SCAN+D4)", "highest_vibration_at_Γ_with_the_longitudinal_shift_in_cm⁻¹": 1218}, "notes_on_the_results": {"notes": ["Electronic permittivity ε∞, with the ions held: 2.97 in the plane of a and b and 3.31 along c, with a mean of 3.08. Well below the gap and above the vibrations, the mean gives a refractive index of 1.756, and the birefringence is 0.098, with the higher index for a field along c.", "Born charges in e, as means over directions: Yb +4.08 (principal values +3.82, +3.82 and +4.60), P +3.88 (principal values +3.36, +3.36 and +4.93), O −1.99 (principal values −2.94, −1.99 and −1.04).", "Static permittivity, with the ions free and the cell held: 8.13 in the plane of a and b and 13.1 along c, with a mean of 9.79. Of the 6.71 that the ions add to the mean, 2.76 comes from the vibration at 237 cm⁻¹ (kinetic energy 57% O and 34% Yb) and 2.60 from that at 199 cm⁻¹ (49% O, 34% Yb and 17% P). The polar vibrations' mean frequency, weighted by what each adds and taken over inverse squares, is 238 cm⁻¹.", "Optical vibrations at Γ, without the longitudinal shift, run from 108 to 1069 cm⁻¹, and number 33. The lowest one's kinetic energy is 100% O, and the highest one's 61% O and 39% P. With the field that a long polar wave brings, the highest frequency in any direction is 1218 cm⁻¹, and that vibration's kinetic energy is 53% O and 47% P.", "For comparison, the crystal was relaxed again and calculated wholly in PBEsol, with a U of 5.4 eV on Yb, without dispersion forces. Its volume there is 0.2% larger. That gives a mean electronic permittivity of 3.46 and a static one of 9.64, with the lowest vibration at 110 cm⁻¹."]}, "run_times": {"this_calculation": ["Our DFT code, r²SCAN+D4 finite-difference Γ-point phonons with their ground state (12 atoms, 192 k-points, spin-polarised): 39 min on 16 vCPUs (Intel Xeon).", "Our DFT code, r²SCAN+D4 single point with Berry-phase polarisation, 19 runs (12 atoms, 7×7×7 k-mesh, spin-polarised): 86 s to 5.2 min each on 16 vCPUs, summing to 51 min.", "Our DFT code, HSE06 single point (12 atoms, 60 k-points, spin-polarised): 20 min on 16 vCPUs (AMD EPYC).", "Our DFT code, HSE06 DFPT permittivity and Born charges with their ground state (12 atoms, 60 k-points, spin-polarised): 24 min on 32 vCPUs (Intel Xeon).", "Our DFT code, PBEsol+U single point, 5 runs (spin-polarised): from 11 s (24 atoms, 16 k-points, light settings) to 59 s (24 atoms, 32 k-points) on 4 vCPUs (AMD EPYC), summing to 2.2 min.", "Our DFT code, PBEsol+U single point (24 atoms, 144 k-points, spin-polarised): 19 s on 16 vCPUs (AMD EPYC).", "Our DFT code, PBEsol+U search for the lowest filling of the orbitals, 2 runs (24 atoms, spin-polarised, light settings): 10 s (16 k-points) and 40 s (12 k-points) on 4 vCPUs (AMD EPYC).", "Our DFT code, PBEsol+U relaxation (24 atoms, 32 k-points, spin-polarised, 9 steps): 63 s on 16 vCPUs (AMD EPYC).", "Our DFT code, PBEsol+U single point with band energies (12 atoms, 256 k-points, bands at 72 k-points, spin-polarised): 14 s on 16 vCPUs (AMD EPYC).", "Our DFT code, PBEsol+U single point with band energies (12 atoms, 256 k-points, bands at 11 k-points, spin-polarised): 26 s on 4 vCPUs (AMD EPYC).", "Our DFT code, PBEsol+U DFPT Γ-point phonons, permittivity and Born charges with their ground state (12 atoms, 96 k-points, 384-point k-mesh for the field's response in a reduced basis, spin-polarised): 12 min on 16 vCPUs (Intel Xeon).", "Together these used 46 vCPU-hours."]}}